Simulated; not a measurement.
{"formula": "Cd6Si6O17(OH)2", "space_group": "P-1", "property": "relaxed structure and formation energy", "method": {"name": "r²SCAN", "program": "dft", "known_error": "On oxides and halides in our tests, it missed measured formation enthalpies by 0.07 eV per atom and volumes by 1% on average. Its competing phases and elements may have used any of our builds. Put on one zero, their energies agreed within 0.13 meV per atom in nine of ten, but about one magnetic run in fifty ended in another state."}, "notes": ["A learned potential took the relaxation's first steps, and DFT finished it. No distortion of lower symmetry was looked for, except any that an order of spins or orbitals brings, so the crystal may be unstable against one.", "The hull is built from a list of measured and predicted phases of these elements, in the same method. Most of those were relaxed by a learned potential and then loosely by DFT, which in a few left the potential's cell as it was.", "A label such as Cd1 counts that element's sites, in the structure's order.", "Our list of phases has no other structure of this formula, so none was compared.", "The gap in r²SCAN is typically 20 to 30% too narrow, by our tests."], "structure": {"cell": {"a": 7.072, "b": 7.253, "c": 8.527, "alpha": 102.31, "beta": 90, "gamma": 90}, "sites": [["Cd", "1a", 0, 0, 0], ["Cd", "1c", 0, 0.5, 0], ["Cd", "2i", 0.1466, 0.3439, 0.3628], ["Cd", "2i", 0.1528, 0.8411, 0.3726], ["H", "2i", 0.3441, 0.5491, 0.1886], ["Si", "2i", 0.2703, 0.2156, 0.7154], ["Si", "2i", 0.2728, 0.6393, 0.7173], ["Si", "2i", 0.4405, 0.0469, 0.1853], ["O", "1d", 0.5, 0, 0], ["O", "2i", 0.1291, 0.2106, 0.8613], ["O", "2i", 0.1287, 0.7175, 0.8615], ["O", "2i", 0.1638, 0.1377, 0.5445], ["O", "2i", 0.1663, 0.6354, 0.5474], ["O", "2i", 0.2098, 0.5558, 0.2104], ["O", "2i", 0.2151, 0.0511, 0.2086], ["O", "2i", 0.3464, 0.4284, 0.7212], ["O", "2i", 0.4727, 0.1068, 0.7221], ["O", "2i", 0.4761, 0.7495, 0.7261]], "relaxed_in": "r²SCAN", "before_relaxation": {"source": "a guess, made by putting other elements into another crystal's structure, and relaxing or resizing it with learned potentials", "space_group": "P-1", "cell": {"a": 7.105, "b": 7.241, "c": 8.541, "alpha": 102.25, "beta": 90.14, "gamma": 90.02}, "sites": [["Cd", "1a", 0, 0, 0], ["Cd", "1c", 0, 0.5, 0], ["Cd", "2i", 0.1483, 0.3441, 0.3654], ["Cd", "2i", 0.1537, 0.8412, 0.3739], ["H", "2i", 0.3405, 0.5473, 0.1857], ["Si", "2i", 0.2685, 0.2158, 0.7176], ["Si", "2i", 0.2711, 0.6401, 0.7195], ["Si", "2i", 0.4418, 0.047, 0.1853], ["O", "1d", 0.5, 0, 0], ["O", "2i", 0.1291, 0.2102, 0.8634], ["O", "2i", 0.1296, 0.7188, 0.8641], ["O", "2i", 0.1614, 0.1383, 0.5469], ["O", "2i", 0.1642, 0.6359, 0.5496], ["O", "2i", 0.2081, 0.5554, 0.212], ["O", "2i", 0.2176, 0.0514, 0.2107], ["O", "2i", 0.3445, 0.4291, 0.7244], ["O", "2i", 0.4701, 0.1068, 0.7227], ["O", "2i", 0.474, 0.7495, 0.7266]]}}, "values": {"formation_energy_eV_per_atom": -2.244, "energy_above_hull_meV_per_atom": 1, "cohesive_energy_eV_per_atom": 5.06, "band_gap_eV": 3.06, "gap_is_direct": false, "least_direct_gap_eV": 3.08, "density_g_per_cm3": 4.47, "volume_Å3_per_atom": 12.95, "magnetic_order": "none", "dimensions_of_bonding": 3, "is_polar": false, "nearest_neighbours_Å": {"H–O": 0.97, "Si–O": 1.6, "Cd–O": 2.26}, "neighbours": {"Cd1 and Cd2": "6 O at 2.30 to 2.36 Å [CdO₆ octahedron, angles 77 to 103°]", "Cd3 and Cd4": "7 O (5 at 2.26 to 2.37 and 2 at 2.70 to 2.82 Å) [more O from 3.30 Å]", "H": "1 O at 0.97 Å, facing 1 O at 2.31 Å (O–H···O 150°)", "Si1, Si2 and Si3": "4 O at 1.60 to 1.64 Å [SiO₄ tetrahedron, angles 100 to 116°]", "O1": "2 Si at 1.60 Å (180° apart)", "O2 and O3": "1 Si at 1.60 Å and 3 Cd (2 at 2.31 to 2.36 and 1 at 2.70 to 2.79 Å)", "O4, O5 and O7": "1 Si at 1.61 to 1.63 Å and 3 Cd at 2.30 to 2.37 Å", "O6": "1 H at 0.97 Å and 3 Cd (1 at 2.26, 1 at 2.27 and 1 at 2.30 Å)", "O8": "2 Si at 1.62 Å (142° apart)", "O9 and O10": "2 Si at 1.62 to 1.64 Å (137° apart) and 1 Cd at 2.82 Å"}, "shortest_distances_of_other_pairs_Å": {"Si–Si": 3.03, "Cd–Si": 3.05, "Cd–Cd": 3.54}, "lowest_mixture_of_other_formulas": [{"formula": "CdSiO3", "space_group": "P2_1/c", "share_of_atoms": 0.909, "formation_energy_eV_per_atom": -2.365, "structure_is_from": "the Materials Project"}, {"formula": "H2O", "space_group": "Cmc2_1", "share_of_atoms": 0.091, "formation_energy_eV_per_atom": -1.045, "structure_is_from": "the Materials Project"}], "energy_above_that_mixture_meV_per_atom": 1}, "notes_on_the_results": {"notes": ["Through its 6 O, Cd1 shares edges with 6 Cd, and corners with 6 Si. Through its 6 O, Cd2 shares edges with 6 Cd, and corners with 4 Si. Through their 7 O, Cd3 and Cd4 each share edges with 6 Cd and 2 Si, and corners with 3 Si. Through their 4 O, Si1 and Si2 each share an edge with 1 Cd, and corners with 5 Cd and 2 Si (Si–O–Si 137 to 142°). Through its 4 O, Si3 shares edges with 2 Cd, and corners with 1 Cd and 3 Si (Si–O–Si 137 to 180°).", "The formation energy is relative to hcp Cd, H₂ molecules, diamond Si and O₂ molecules.", "The relaxed crystal is itself among the listed phases, one built by analogy with a form of Ca₆H₂Si₆O₁₉.", "No moments survive from a start with parallel spins.", "The band gap is indirect, from the zone-boundary point k = (0.5, −0.5, 0) to Γ. The least direct gap lies at Γ. Here k is in the reciprocal axes of the conventional cell."]}, "run_times": {"relaxation_and_ground_state": ["The learned potential PET-MAD, first guess at the structure, which DFT may not use (33 atoms): 16 s on 4 vCPUs (Intel Xeon).", "r²SCAN single point, 2 runs (33 atoms): 22 s (90 k-points) and 27 s (24 k-points, spin-polarised) on 16 vCPUs (Intel Xeon).", "r²SCAN relaxation (33 atoms, 24 k-points, 6 steps): 23 s on 16 vCPUs (Intel Xeon).", "r²SCAN single point with band energies, 2 runs (33 atoms, 24 k-points): 13 s (bands at 107 k-points) and 25 s (bands at 44 k-points) on 16 vCPUs.", "Together these used 30 vCPU-minutes."]}}